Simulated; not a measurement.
{"formula": "CsBaAsS4", "space_group": "Pnma", "property": "Bader charges", "method": {"name": "r²SCAN+rVV10, with Bader's analysis of the density", "program": "our DFT code", "known_error": "In our tests on over 100 crystals, our DFT code's and VASP's mean charges of an element differed by 0.01 e in the median, and by about 0.3 e at most, in perchlorates, where our DFT code's match a calculation with all the electrons."}, "notes": ["A Bader charge is not an oxidation state: in a salt it's usually smaller, and in an alloy it also counts how the atoms share the space.", "Our own script averages the atoms' charges, and gives any maximum of the density on a bond between two like atoms of a non-metal or metalloid to those atoms.", "The remaining notes are on the crystal's structure and ground state.", "The gap in r²SCAN+rVV10 is typically 20 to 30% too narrow, by our tests."], "values": {"mean_charges_e": {"Cs": 0.83, "Ba": 1.53, "As": 1.19, "S": -0.89}, "mean_basin_volumes_Å3": {"Cs": 36.9, "Ba": 26.8, "As": 13.6, "S": 32.1}}, "structure": {"cell": {"a": 11.857, "b": 6.909, "c": 10.041}, "sites": [["Cs", "4c", 0.0708, 0.25, 0.1327], ["Ba", "4c", 0.1521, 0.25, 0.6015], ["As", "4c", 0.329, 0.25, 0.8836], ["S", "4c", 0.4217, 0.25, 0.0693], ["S", "4c", 0.437, 0.25, 0.7094], ["S", "8d", 0.2249, 0.5063, 0.8693]], "relaxed_in": "r²SCAN+rVV10", "starting_structure": "a measured one from the Crystallography Open Database"}, "ground_state": {"method": "r²SCAN+rVV10", "program": "our DFT code", "energy_above_hull_meV_per_atom": 0, "magnetic_order": "none"}, "run_times": {"this_property": ["Our DFT code, r²SCAN+rVV10 single point with Bader charges (28 atoms, 54 k-points): 24 s on 16 vCPUs (AMD EPYC)."]}}